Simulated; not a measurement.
{"material": "amorphous Zn₆₅Sn₃₅ oxide", "nominal_atomic_percent": {"O": 57.45, "Sn": 14.89, "Zn": 27.66}, "how_its_cells_were_made": "The learned potential PET-MAD-S 1.6 cooled 6 melts of about 101 atoms (starting temperature 3300 to 3800 K) at 72 to 230 K/ps, with its pressure corrected to DFT's, to 45% of their starting temperature, and then to 300 K in a few ps. VASP, in r²SCAN+rVV10 without spin, then relaxed each glass's atoms and volume at 0 K. Springs kept the hot anions from pairing. So fast a quench leaves more disorder than a real glass has, and the composition may really crystallise or unmix.", "cell": "Number 5 of 6. One cell's values scatter about the glass's.", "atoms_in_the_cell": {"O": 57, "Sn": 15, "Zn": 27}, "structure": {"method": "A learned potential's quench, last relaxed in r²SCAN+rVV10 by our DFT code.", "cubic_cell_side_angstrom": 10.602, "positions_angstrom": {"O": [[5.01, 4.79, 3.01], [1.31, 7.47, 5.78], [1.41, 9.73, 3.34], [1.22, 0.92, 1.05], [8.21, 7.1, 10.23], [6.81, 4.33, 8.15], [9.98, 2.05, 4.63], [2.31, 4.6, 4.41], [7.0, 7.59, 2.35], [4.14, 6.48, 6.34], [7.09, 0.68, 9.68], [9.16, 7.92, 5.56], [7.28, 1.04, 4.77], [9.52, 6.31, 7.96], [8.92, 3.36, 10.11], [1.89, 6.93, 2.75], [10.15, 4.74, 5.19], [6.43, 6.5, 4.89], [6.4, 9.03, 4.51], [2.65, 9.02, 0.56], [4.75, 0.29, 5.61], [10.52, 8.92, 0.46], [2.33, 2.32, 6.85], [3.78, 3.83, 9.39], [9.42, 9.71, 3.58], [4.66, 3.75, 5.93], [6.12, 5.4, 0.39], [10.41, 3.35, 7.42], [0.74, 10.54, 6.37], [6.07, 2.66, 0.49], [1.15, 8.5, 8.63], [4.11, 10.39, 2.5], [1.68, 5.44, 7.66], [8.02, 4.54, 2.44], [5.45, 2.29, 3.44], [5.41, 1.67, 7.97], [3.61, 9.0, 7.03], [9.17, 1.34, 1.64], [4.55, 7.72, 1.67], [6.89, 10.48, 2.24], [2.66, 1.7, 4.16], [1.02, 3.5, 9.83], [9.5, 6.83, 2.78], [3.09, 5.41, 0.83], [6.46, 6.9, 7.5], [3.43, 6.72, 9.09], [0.28, 3.9, 2.01], [0.1, 0.84, 9.28], [3.29, 3.08, 1.98], [3.99, 7.88, 4.2], [7.38, 3.97, 5.41], [0.49, 6.19, 10.39], [6.57, 9.46, 7.21], [5.51, 9.14, 10.04], [8.3, 1.56, 7.23], [8.99, 9.11, 8.4], [2.97, 0.44, 8.99]], "Sn": [[5.24, 8.26, 6.07], [5.37, 6.71, 3.18], [2.93, 8.71, 2.56], [3.84, 3.3, 4.08], [6.0, 5.16, 6.45], [8.22, 8.16, 3.85], [6.51, 0.76, 6.58], [10.49, 2.5, 0.62], [9.05, 3.11, 6.01], [1.47, 10.1, 10.0], [10.02, 7.66, 9.43], [2.21, 5.17, 9.65], [2.5, 7.37, 7.45], [5.61, 0.3, 3.75], [4.59, 4.03, 0.7]], "Zn": [[2.7, 1.2, 2.28], [4.02, 3.0, 7.66], [1.97, 4.75, 2.28], [10.29, 6.38, 6.15], [7.12, 2.52, 8.93], [9.81, 0.17, 7.65], [8.78, 0.96, 3.57], [8.1, 7.85, 7.14], [4.05, 7.87, 10.38], [6.77, 3.67, 3.57], [1.39, 4.12, 6.19], [1.21, 2.17, 8.39], [4.91, 0.33, 9.39], [2.93, 0.24, 6.9], [6.0, 9.1, 1.3], [0.42, 7.2, 1.56], [7.25, 9.42, 9.2], [10.53, 10.18, 2.01], [0.43, 9.16, 4.99], [9.76, 4.82, 3.3], [6.81, 6.0, 9.26], [9.87, 4.58, 8.87], [7.35, 1.13, 0.89], [1.12, 1.41, 5.15], [8.13, 6.33, 1.37], [2.56, 6.5, 4.63], [7.53, 3.95, 0.67]]}}, "density": {"method": "The volume that VASP's r²SCAN+rVV10 gave after the learned potential's quench.", "known_error": "It was 4% from the measured density (root mean square) in 45 oxide glasses and dense films.", "g_per_cm3": 6.21}, "thermal_conductivity": {"method": "Calculated by the harmonic theory of Allen and Feldman, in r²SCAN+rVV10 without spin, by our plane-wave PAW DFT code. That relaxed the cell's atoms again at its volume, to 0.003 eV/Å, and found its force constants by perturbation theory, at 500 eV and Γ. They were interpolated to 4×4×4 wavevectors, with the long-ranged forces of the Born charges. A mode's diffusivity sums its couplings to the others by the heat flux, and we gave that sum's delta function a Gaussian's standard deviation of 0.98 meV, which is four spacings of the lower half of the modes. The modes have Bose–Einstein statistics, and the structure is frozen at every temperature. Anharmonicity, the long free paths of sound waves, any electrons' heat and a film's interfaces are left out.", "known_error": "It usually reads low, and it failed its check on films. For about 55 bulk oxide glasses at room temperature, it gave a median 0.8 of the measured value, and 0.65 to 1.1 for eight in ten. About a quarter of those were measured as diffusivities, which we multiplied by our own heat capacities. For 19 oxide and nitride films the median was 0.8 too, but that range was 0.5 to 1.6, and it predicted the changes between one laboratory's films no better than assuming none. In–Zn and In–Ga–Zn oxides read 0.45 to 0.75, and no oxide of Hf or Zr could be checked. Other temperatures are nearly unchecked, and the cold values can be much lower still, as Si₃N₄'s was at 100 K.", "at_300_k_w_per_m_k": 0.843, "along_x_y_and_z_at_300_k_w_per_m_k": [0.866, 0.838, 0.825], "by_temperature_w_per_m_k": {"100 K": 0.485, "150 K": 0.63, "200 K": 0.728, "250 K": 0.796, "300 K": 0.843, "400 K": 0.9, "500 K": 0.931, "600 K": 0.949}}, "dielectric_response": {"method": "Perturbation theory in r²SCAN+rVV10 by our DFT code, on a shifted 2×2×2 mesh, with the ions' part from the harmonic modes at Γ. One soft mode can dominate that part in a cell.", "known_error": "These weren't themselves checked against measurements. In 356 oxide cells both constants were a median 2% above those of a method in VASP, whose static constant erred by about 25% against measured oxides. That one was 1.6 to 1.8 times too high for five of nine films with much La or Zr, and only 0.4 to 0.6 of the four highest measured constants, those of Nb₂O₅, SrTa₂O₆, LaLuO₃ and a bismuth borate.", "electronic_dielectric_constant": 4.34, "static_dielectric_constant": 18.6, "mean_born_charges_e": {"O": -2.09, "Sn": 4.0, "Zn": 2.19}}, "notes_on_the_results": {"remarks": ["1 of the 6 melts showed Bragg peaks at first, and ended amorphous only when cooled again, faster."]}, "run_times": ["r²SCAN+rVV10 relaxation, perturbation theory with a field and Allen–Feldman sums in our DFT code (99 atoms): 546 s on 16 vCPUs (AMD EPYC)."]}